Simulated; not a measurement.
{"formula": "YbVO4", "space_group": "I4_1/amd", "property": "a calculation that gave no result", "of": "the optical frequencies, with the atoms that move in each", "method": {"name": "lattice dynamics at Γ, starting from the crystal as relaxed in MS2", "program": "VASP 6.6.1", "in_general": "The harmonic frequencies at the zone centre of the primitive cell are calculated in the ground state's own method and magnetic order, for a metal or an insulator. They leave out the longitudinal shift, anharmonicity and the rest of the zone, so they can't show that a crystal is stable. Against 15 or more crystals' measurements, r²SCAN's and HSE06's highest frequency was typically 2 or 3% off, more if soft. Our DFT code gives the force constants, or VASP the forces on displaced atoms, from which our own scripts take them. The scripts impose the crystal's symmetry and the acoustic sum rule, and find the modes."}, "notes": ["Its times may leave out other runs that it had begun."], "structure": {"origin_choice": 2, "cell": {"a": 7.05, "c": 6.214}, "sites": [["Yb", "4a", 0, 0.75, 0.125], ["V", "4b", 0, 0.25, 0.375], ["O", "16h", 0, 0.0638, 0.1992]], "relaxed_in": "MS2", "starting_structure": "a calculated one from the Materials Project"}, "notes_on_the_results": {"notes": ["It was stopped before it finished."]}, "run_times": {"this_calculation": ["VASP, MS2 forces in one displaced cell for Γ phonons, unfinished (12 atoms, 256 k-points, spin-polarised): 4.0 h on 16 vCPUs (AMD EPYC)."]}}